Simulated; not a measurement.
{"formula": "BaCoV2O8", "space_group": "P-3", "property": "magnetocrystalline anisotropy and orbital moments", "method": {"name": "r²SCAN with spin–orbit coupling, by second variation with a local stand-in for r²SCAN's exchange–correlation kernel in the spins' response", "program": "dft", "known_error": "Our tests hardly cover such a crystal, and so don't give its error."}, "notes": ["These values belong to the calculated collinear order, which may well not be the real one, and another order would have others.", "Orbital moments are means over a site's atoms, within atomic spheres, in second variation, and positive where parallel to the atom's spin.", "The finest k-mesh has 2,304 points, with 97 empty bands and a smearing of 0.1 eV.", "The anisotropy is for 0 K, and includes the dipolar energy. We haven't tested the orbital moments against measurements.", "The remaining notes are on the crystal's structure and ground state.", "In our tests on oxides, the gap in r²SCAN with a U missed measured ones by 0.5 eV on average, and was about as often too wide as too narrow.", "r²SCAN+U can choose the wrong magnetic order, or give one to a crystal that really has none."], "caution": "Some of these results are doubtful; see the notes after them.", "values": {"anisotropy_constant_MJ_per_m3": 0.0003, "anisotropy_energy_meV_per_magnetic_atom": 0.0003, "easy_axis": "c", "direction_is_clear_of_the_known_error": false, "spin_magnetisation_T": 0.07, "orbital_moments_μB": {"spins along c": {"Co": 0.015}, "spins along a": {"Co": 0.049}}}, "structure": {"cell": {"a": 5.106, "c": 7.211}, "sites": [["Ba", "1a", 0, 0, 0], ["Co", "1b", 0, 0, 0.5], ["V", "2d", "1/3", "2/3", 0.2891], ["O", "2d", "1/3", "2/3", 0.0595], ["O", "6g", 0.0417, 0.31, 0.3477]], "relaxed_in": "r²SCAN+U (U = 2.3 eV on Co and 1 eV on V)", "starting_structure": "a calculated one from the Alexandria database"}, "ground_state": {"method": "r²SCAN+U", "program": "dft", "energy_above_hull_meV_per_atom": 83, "magnetic_order": "ferromagnetic", "kind_of_order_is_decided_in_this_method": false}, "notes_on_the_results": {"notes": ["These values may be far off, even in sign, since it is an insulator whose Co has 3 of one spin's d orbitals, and 2 of the other's, over 80% full.", "Spin–orbit coupling is added to the collinear state by second variation. In r²SCAN the spin moments within atomic spheres are Co 0.80 μB. This calculation leaves out the U, so its moments and gap differ from the ground state's. Without spin–orbit coupling, and on a rough k-mesh, the gap is about 0.7 eV.", "The easy axis comes out as c. Spins at right angles to it, along a, cost 0.0003 meV per magnetic atom more, so K = 0.0003 MJ/m³. K is less than semilocal functionals usually miss by in an insulator, so which direction is easier isn't settled.", "In meV per magnetic atom, the energy along a less that along c is made of +0.0013 from spin–orbit coupling in second variation and −0.0009 from the dipolar fields of every atom's moment, an anion's too (without a sample's shape). Half the change in each element's spin–orbit energy is Ba −0.0056, Co −0.0276, V −0.0080, O +0.0234. That splits what two elements cause together equally between them, and would add up to the first part if second order were exact. Here the shares add up to −0.0178, which is far from it, so they are at best a rough guide to which element causes the anisotropy.", "The anisotropy field 2|K|/M would be 0.0119 T and the hardness 0.29, but no field, magnetic hardness or energy product is given as a value, since K's sign isn't settled.", "The elements' parts add up to far more than the first part, as second order isn't enough, so second variation may be far off a self-consistent result.", "The remaining notes are on the crystal's structure and ground state.", "The magnetic order is undecided, since the lowest states are too close to rank with confidence."]}, "run_times": {"this_property": ["r²SCAN single point with force-theorem magnetic anisotropy, 2 runs (12 atoms, 72 k-points, spin-polarised): 36 to 42 s each on 4 vCPUs (AMD EPYC).", "r²SCAN single point with force-theorem magnetic anisotropy, 2 runs (12 atoms, 288 k-points, spin-polarised): 40 s and 2.0 min (2,304-point k-mesh for the non-self-consistent bands) on 16 vCPUs (AMD EPYC).", "pymatgen, Ewald sums of magnetic dipoles: 2 s on 4 vCPUs (AMD EPYC).", "Together these used 48 vCPU-minutes."]}}